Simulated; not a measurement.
{"formula": "Tl6VBr8", "space_group": "Fm-3m", "property": "electric field gradients and quadrupole couplings", "method": {"name": "r²SCAN+U+rVV10 (U = 1 eV on V)", "program": "dft", "known_error": "In our tests on 74 crystals, none a known magnet or with a U, 83 quadrupole couplings lay typically 10% from the measured ones, but small ones can be far off, and in four salts with nearly degenerate d orbitals Fe's Mössbauer splittings were mostly 1.6 to 3 times too large."}, "notes": ["The gradients are for atoms at rest. Vzz is the tensor's principal value of largest size. A coupling is the size of eQVzz/h, for the isotope's tabulated quadrupole moment Q (Stone, IAEA, INDC(NDS)-0833, 2021). A site's number counts its element's sites in the structure's order.", "Spin–orbit coupling is left out, which can move the gradients at and beside Tl. In our tests it moved some heavy elements' by next to nothing, and Bi's in Bi₂Se₃ by over half.", "We haven't compared a gradient at Tl with measurement, so the known error doesn't cover it.", "The gradients are those of the magnetic state, whose order, uneven filling of the orbitals or slight distortion can give a site a gradient or an asymmetry that the structure's symmetry forbids. Where it makes a site's atoms differ, the largest is given. An NQR line leaves out the hyperfine field of that order, which would split it.", "The remaining notes are on the crystal's structure and ground state.", "In our tests on five chlorides and bromides, the gap in r²SCAN with a U was up to 1.5 eV too narrow.", "With spin–orbit coupling a gap in r²SCAN+U+rVV10 is usually too narrow, so it needn't be nearer the real one than the gap without.", "r²SCAN+U+rVV10 can choose the wrong magnetic order, or give one to a crystal that really has none."], "caution": "The crystal's structure or ground state is in some doubt; see the notes after the results.", "structure": {"cell": {"a": 13.04}, "sites": [["Tl", "24d", 0, 0.25, 0.25], ["V", "4a", 0, 0, 0], ["Br", "8c", 0.25, 0.25, 0.25], ["Br", "24e", 0.2071, 0, 0]], "relaxed_in": "r²SCAN+U+rVV10 (U = 1 eV on V)", "starting_structure": "a calculated one, made by putting other elements into a structure from the Materials Project or the Crystallography Open Database and relaxing it with the learned potential PET-OMat"}, "values": {"sites": {"Tl": {"Vzz_1e21_V_per_m2": 7.87, "asymmetry": 0.48}, "V": {"Vzz_1e21_V_per_m2": 0.0}, "Br1": {"Vzz_1e21_V_per_m2": 0.0}, "Br2": {"Vzz_1e21_V_per_m2": 6.13, "asymmetry": 0.0, "Vzz_axis": "along ⟨100⟩ (towards a neighbouring V)", "isotope": "79Br", "quadrupole_coupling_size_MHz": 45.8, "highest_NQR_line_MHz": 22.9}}}, "ground_state": {"method": "r²SCAN+U+rVV10", "program": "dft", "energy_above_hull_meV_per_atom": 61, "magnetic_order": "antiferromagnetic", "kind_of_order_is_decided_in_this_method": false}, "notes_on_the_results": {"notes": ["By Löwdin's projections, Br2's p orbital along the axis of Vzz holds 1.81 electrons, and the two across it 1.80 each on average. These counts move charge from anions to cations, so they compare only between sites with like neighbours, and to about 0.03 electron. In our tests an imbalance of under 0.2 electron followed the gradient poorly.", "The remaining notes are on the crystal's structure and ground state.", "The magnetic order is undecided, since the lowest states are too close to rank with confidence. The spins lie 9.2 Å or more apart and hardly couple, so they would be paramagnetic at all but the lowest temperatures.", "The gap depends on the order: in r²SCAN+U+rVV10 and on the same k-points, another state, with a net moment of 3.0 μB per formula unit, has a gap that is 0.05 eV narrower.", "The ground state's band edges weren't searched for again with spin–orbit coupling, so its gap with that may be too wide."]}, "run_times": {"this_property": ["r²SCAN+U+rVV10 single point with electric field gradients (30 atoms, 32 k-points, spin-polarised): 75 s on 16 vCPUs (Intel Xeon).", "r²SCAN+U+rVV10 single point (30 atoms, 32 k-points, spin-polarised): 62 s on 16 vCPUs (Intel Xeon).", "Together these used 37 vCPU-minutes."]}}